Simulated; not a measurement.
{"formula": "TiTeSe", "space_group": "C2/m", "property": "electric field gradients and quadrupole couplings", "method": {"name": "r²SCAN+rVV10", "program": "dft", "known_error": "In our tests on 74 crystals, 83 quadrupole couplings of various elements lay typically 10% from the measured ones, and within 25% four times in five, though small ones can be far off."}, "notes": ["The gradients are for atoms at rest. Vzz is the tensor's principal value of largest size. A coupling is the size of eQVzz/h, for the isotope's tabulated quadrupole moment Q (Stone, IAEA, INDC(NDS)-0833, 2021).", "Spin–orbit coupling is left out, which can move the gradients at and beside Te. In our tests it moved some heavy elements' by next to nothing, and Bi's in Bi₂Se₃ by over half."], "caution": "Some of these results are doubtful; see the notes after them.", "structure": {"cell": {"a": 14.192, "b": 3.644, "c": 6.364, "beta": 115.11}, "sites": [["Ti", "4i", 0.2501, 0, 0.2351], ["Te", "4i", 0.3849, 0, 0.7065], ["Se", "4i", 0.1342, 0, 0.803]], "relaxed_in": "r²SCAN+rVV10", "starting_structure": "a calculated one from the Alexandria database"}, "values": {"sites": {"Ti": {"Vzz_1e21_V_per_m2": -2.25, "asymmetry": 0.18, "Vzz_axis": "at 53° to its shortest bond (to Se)", "isotope": "49Ti", "quadrupole_coupling_size_MHz": 13.4, "highest_NQR_line_MHz": 2.87}, "Te": {"Vzz_1e21_V_per_m2": -12.2, "asymmetry": 0.97}, "Se": {"Vzz_1e21_V_per_m2": 2.95, "asymmetry": 0.88}}}, "ground_state": {"method": "r²SCAN+rVV10", "program": "dft", "energy_above_hull_meV_per_atom": 0, "magnetic_order": "none"}, "notes_on_the_results": {"notes": ["At Te and Se, a coarser mesh of k-points may change the gradient by up to a quarter, or by 0.04 × 10²¹ V/m² where it is small.", "Where the asymmetry is near 1, Vzz's sign and axis say little."]}, "run_times": {"this_property": ["r²SCAN+rVV10 single point with electric field gradients, 2 runs (6 atoms): 17 s (1,296 k-points) and 31 s (3,000 k-points) on 16 vCPUs."]}}